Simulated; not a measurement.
{"formula": "Sr3CaSn4O12", "space_group": "Pm", "property": "surface energy and band edges", "of": {"face": "(1 0 1)", "terminations": ["3 O, with O at 0.21 Å beneath it as cut", "Sr, with Sr at 0.09 Å and 4 O at 0.18 Å beneath it as cut"]}, "method": {"name": "r²SCAN on a slab", "program": "dft"}, "notes": ["The cut breaks 13.9 Sr–O (2.49 to 3.16 Å), 6.2 Sn–O (2.06 Å) and 3.1 Ca–O (2.44 Å) bonds per nm², besides 1.5 Sr–O (3.21 Å) contacts, for the two new faces together.", "The slab's two sides differ, so its energy and stress are their means, and any pair of numbers is in the order of the terminations.", "The slab is bare and stoichiometric. A learned potential (PET-OMat) chose its cut.", "The values leave out spin–orbit coupling.", "The remaining notes are on the crystal's structure and ground state.", "The gap in r²SCAN is typically 20 to 30% too narrow, by our tests."], "caution": "Some of these results are doubtful; see the notes after them.", "structure": {"cell": {"a": 5.672, "b": 8.047, "c": 5.721, "beta": 89.93}, "sites": [["Sr", "1a", 0, 0, 0], ["Sr", "1a", 0.4836, 0, 0.4932], ["Sr", "1b", 0.4975, 0.5, 0.5594], ["Ca", "1b", 0.9841, 0.5, 0.0738], ["Sn", "2c", 0.4922, 0.2523, 0.0279], ["Sn", "2c", 0.993, 0.2517, 0.5307], ["O", "1a", 0.5627, 0, 0.0372], ["O", "1a", 0.9206, 0, 0.5507], ["O", "1b", 0.0632, 0.5, 0.4916], ["O", "1b", 0.4007, 0.5, 0.0158], ["O", "2c", 0.2069, 0.2113, 0.244], ["O", "2c", 0.2836, 0.2151, 0.7393], ["O", "2c", 0.708, 0.288, 0.3127], ["O", "2c", 0.787, 0.299, 0.8224]], "relaxed_in": "r²SCAN", "starting_structure": "a calculated one from the Materials Project", "slab": {"atoms": 100, "thickness_A": 20.2, "surface_cell": {"a": 8.05, "b": 8.05, "gamma": 90.0}}}, "values": {"mean_surface_energy_J_per_m2": null, "ionisation_energy_eV": null, "electron_affinity_eV": null}, "ground_state": {"method": "r²SCAN", "program": "dft", "energy_above_hull_meV_per_atom": 8, "magnetic_order": "none"}, "notes_on_the_results": {"notes": ["As cut, the slab has an electric field inside, from a polar cut or from charge that passes between its sides, and it wasn't relaxed. Another termination of this face needn't have one. Such a field tilts a slab's levels, and makes its energy depend on its thickness. So its figures are unreliable, and none is given as a value."], "on_the_method": {"known_error": "None applies, since it gives no value."}}, "run_times": {"this_property": ["The learned potential PET-OMat, first guess at the structure, which DFT may not use (20 atoms): 10 s on 4 vCPUs (AMD EPYC).", "The learned potential PET-OMat, screening and relaxations of candidate slabs, 5 runs (at most 128 atoms): from 1.7 min (1 face) to 7.4 min (13 faces) on 16 vCPUs (AMD EPYC), summing to 19 min.", "r²SCAN single point, 20 runs: from 21 s (40 atoms, 9 k-points, cell with vacuum) to 11 min (100 atoms, 60 k-points, cell with vacuum) on 16 vCPUs, summing to 32 min.", "r²SCAN single point, 5 runs (20 atoms): from 16 s (48 k-points) to 42 s (72 k-points) on 4 vCPUs (Intel Xeon), summing to 2.5 min.", "r²SCAN relaxation in a fixed cell, 6 runs (cell with vacuum): from 34 s (40 atoms, 9 k-points, 6 steps) to 96 s (100 atoms, 6 k-points, 7 steps) on 16 vCPUs (Intel Xeon), summing to 5.7 min.", "r²SCAN single point with band energies, 3 runs (cell with vacuum): from 2.1 min (60 atoms, 16 k-points, bands at 38 k-points) to 9.3 min (100 atoms, 12 k-points, bands at 22 k-points) on 16 vCPUs (Intel Xeon), summing to 15 min.", "r²SCAN single point with band energies, 2 runs (20 atoms, bands at 1 k-point): 13 s (32 k-points) and 13 s (36 k-points) on 4 vCPUs (Intel Xeon).", "HSE06 single point (20 atoms, 32 k-points): 26 s on 16 vCPUs (AMD EPYC).", "HSE06 single point, 3 runs (cell with vacuum): from 39 s (40 atoms, 9 k-points) to 2.6 min (60 atoms, 6 k-points) on 16 vCPUs, summing to 5.0 min.", "Together these used 21 vCPU-hours.", "These runs were for 9 cuts of its faces together."]}}